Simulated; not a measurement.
{"formula": "PrMg12", "space_group": "I4/mmm", "property": "relaxed structure and formation energy", "method": {"name": "r²SCAN", "program": "our DFT code", "known_error": "On compounds of trivalent lanthanides with 4f in the core in our tests, it missed measured volumes by 1.5% and five formation enthalpies by 0.1 eV per atom on average. Its competing phases and elements may have used one too. Put on one zero, their energies agreed within 0.13 meV per atom in nine of ten, but about one magnetic run in fifty ended in another state."}, "notes": ["A learned potential took the relaxation's first steps, and DFT finished it. No distortion of lower symmetry was looked for, except any that an order of spins or orbitals brings, so the crystal may be unstable against one.", "The hull is built from a list of measured and predicted phases of these elements, in the same method. Most of those were relaxed by a learned potential and then loosely by DFT, which in a few left the potential's cell as it was.", "The states at the Fermi level are averaged over about 0.1 eV.", "A label such as Mg1 counts that element's sites, in the structure's order.", "The formation energy is relative to double hcp Pr and hcp Mg.", "Our list of phases has no other structure of this formula, so none was compared.", "Pr is calculated as trivalent, with its 4f electrons held in the core, so their moment and levels are left out. Its PAW file is pslibrary's, regenerated with an added f projector that was set by agreement with VASP.", "Holding 4f in the core leaves false steps in formation energy from one lanthanide to the next. The energy above the hull mostly cancels these steps. A frozen 4f shell overstates the lanthanides' contraction. In our r²SCAN tests against measured cells, insulators' volumes were typically 2% too large with Pr or Nd and 1 to 2% too small with Dy to Tm, against 0.5% too large with Y, La or Lu."], "structure": {"cell": {"a": 10.28, "c": 5.896}, "sites": [["Pr", "2a", 0, 0, 0], ["Mg", "8f", 0.25, 0.25, 0.25], ["Mg", "8i", 0.352, 0, 0], ["Mg", "8j", 0.2867, 0.5, 0]], "relaxed_in": "r²SCAN", "before_relaxation": {"source": "a measured one from the Crystallography Open Database", "space_group": "I4/mmm", "cell": {"a": 10.34, "c": 5.98}, "sites": [["Pr", "2a", 0, 0, 0], ["Mg", "8f", 0.25, 0.25, 0.25], ["Mg", "8i", 0.361, 0, 0], ["Mg", "8j", 0.277, 0.5, 0]]}}, "values": {"formation_energy_eV_per_atom": -0.062, "energy_above_hull_meV_per_atom": 0, "band_gap_eV": 0.0, "states_at_fermi_level_per_eV_per_atom": 0.36, "unenhanced_sommerfeld_coefficient_mJ_per_K2_per_mol_of_atoms": 0.84, "density_g_per_cm3": 2.31, "volume_Å3_per_atom": 23.97, "magnetic_order_without_4f_moments": "none", "dimensions_of_bonding": 3, "is_polar": false, "nearest_neighbours_Å": {"Mg–Mg": 2.95, "Pr–Mg": 3.62}, "neighbours": {"Pr": "20 Mg (4 at 3.62, 8 at 3.67 and 8 at 3.92 Å)", "Mg1": "10 Mg (2 at 2.95, 4 at 2.99 and 4 at 3.14 Å) and 2 Pr at 3.92 Å [icosahedron]", "Mg2": "13 Mg at 3.04 to 3.65 Å and 1 Pr at 3.62 Å", "Mg3": "10 Mg at 2.99 to 3.32 Å and 2 Pr at 3.67 Å [distorted icosahedron]"}, "lowest_mixture_of_other_formulas": [{"formula": "Pr2Mg17", "space_group": "R-3m", "share_of_atoms": 0.731, "formation_energy_eV_per_atom": -0.079, "structure_is_by_analogy": true}, {"formula": "Mg", "share_of_atoms": 0.269}], "energy_above_that_mixture_meV_per_atom": -4}, "measured": ["Measured at an unlisted temperature: a = 10.340 Å and c = 5.980 Å (Kristallografiya 9, 554, 1964; COD 1523593). The relaxed volume is 2.5% smaller. In the measured cell, the relaxed fractional coordinates put every atom within 0.10 Å of its measured place.", "Measured: volume 24.59 Å³/atom (diffraction)."], "notes_on_the_results": {"notes": ["The relaxed crystal is itself among the listed phases, one from the Materials Project, and the Materials Project or the COD lists a sample in its space group.", "No lower state came from starting with parallel or opposed spins."]}, "run_times": {"relaxation_and_ground_state": ["Our DFT code, r²SCAN single point, 6 runs (13 atoms): from 9 s (96 k-points, light settings) to 18 s (320 k-points) on 4 vCPUs (AMD EPYC), summing to 83 s.", "Our DFT code, r²SCAN single point, 3 runs (26 atoms, spin-polarised, light settings): from 8 s (48 k-points) to 17 s (108 k-points) on 16 vCPUs (AMD EPYC), summing to 34 s.", "Our DFT code, r²SCAN relaxation (13 atoms, 160 k-points, 5 steps): 11 s on 16 vCPUs (AMD EPYC).", "Our DFT code, r²SCAN single point with band energies (13 atoms, 160 k-points, bands at 84 k-points): 10 s on 16 vCPUs (AMD EPYC).", "Together these used 20 vCPU-minutes."]}}